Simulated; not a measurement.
{"formula": "Rb2NaFeO4", "space_group": "C2", "property": "effective masses", "method": {"name": "r²SCAN+U without spin–orbit coupling or phonons, as the bare bands' conductivity masses, averaged over each edge's carriers at 300 K", "program": "The DFT code and BoltzTraP2 26.3.1"}, "notes": ["A carrier's mass is the harmonic mean over directions.", "The distance to the next band is the least at one k-point, among the states within 0.1 eV of the edge.", "The moments are held in their order, which a real crystal may have lost at 300 K. Another order, even of nearly the same energy, can halve or double a heavy mass.", "Values are capped at 50 mₑ. A heavier mass is only rough, and the interpolation's noise can make it far too light.", "These masses can depend strongly on the U, and with the same U two codes differed by a quarter in one of our tests. Real carriers in such a crystal may hop as small polarons, which are left out.", "The remaining notes are on the crystal's structure and ground state.", "In our tests on oxides, the gap in r²SCAN with a U missed measured ones by 0.5 eV on average, and was about as often too wide as too narrow.", "r²SCAN+U can choose the wrong magnetic order, or give one to a crystal that really has none.", "With a U, an order of the d orbitals can distort a crystal far more than it really does."], "caution": "Some of these results are doubtful; see the notes after them.", "structure": {"cell": {"a": 8.186, "b": 7.453, "c": 6.144, "beta": 131.08}, "sites": [["Rb", "2a", 0, 0, 0], ["Rb", "2b", 0, 0.7346, 0.5], ["Na", "2a", 0, 0.483, 0], ["Fe", "2b", 0, 0.2204, 0.5], ["O", "4c", 0.1331, 0.3237, 0.8318], ["O", "4c", 0.2006, 0.0889, 0.5718]], "relaxed_in": "r²SCAN+U (U = 2.5 eV on Fe)", "starting_structure": "a calculated one from the Alexandria database"}, "values": {"electron_mass_mₑ": 20, "electron_masses_by_direction_mₑ": {"at 15° from a": 13, "at 15° from the normal to the ab plane": 28, "along b": 28}, "electron_density_of_states_mass_mₑ": 9.8, "effective_density_of_conduction_states_at_300_K_per_cm3": 7.7e+20, "distance_to_the_next_conduction_band_of_its_spin_eV": 0.35, "hole_mass_mₑ": 5.2, "hole_masses_by_direction_mₑ": {"normal to the ab plane": 2.1, "along b": 10, "along a": "over 50"}, "hole_density_of_states_mass_mₑ": 7.7, "effective_density_of_valence_states_at_300_K_per_cm3": 5.3e+20, "distance_to_the_next_valence_band_of_its_spin_eV": 0.82}, "ground_state": {"method": "r²SCAN+U", "program": "dft", "energy_above_hull_meV_per_atom": 43, "magnetic_order": "antiferromagnetic"}, "notes_on_the_results": {"notes": ["Holes: 2.08 mₑ normal to the ab plane, 10.2 along b and 3000 along a, with a harmonic mean of 5.18. Their density-of-states mass, with all bands and valleys, is 7.66 mₑ. At the edge's own wavevector, the next band of its spin lies 0.97 eV lower. Among the states within 0.1 eV of the edge, that vertical distance falls to about 0.82 eV.", "The gap of these bands, 0.91 eV, is well under HSE06's, 2.25, but HSE06 can overstate the gaps of such compounds, so either may be the nearer.", "The magnetic cell is twice as large as the crystal's primitive cell. That folds the bands, so the next band can be the same one, brought from another wavevector.", "The remaining notes are on the crystal's structure and ground state.", "The crystal's relaxation began in space group I-4 with 8 atoms in the primitive cell, and didn't keep that symmetry."], "on_the_method": {"known_error": "We have no test on magnets or on bands as narrow as its electrons' and holes', whose masses depend strongly on the functional and the U, and whose real carriers often hop as small polarons."}}, "run_times": {"this_property": ["r²SCAN+U single point with band energies, 6 runs (16 atoms, 147 k-points, spin-polarised): from 28 s (bands at 1 k-point) to 98 s (bands at 320 k-points) on 16 vCPUs (Intel Xeon), summing to 6.8 min.", "BoltzTraP2, band interpolation and Boltzmann transport (16 atoms, 6 bands, 411 irreducible k-points): 4 s on 4 vCPUs (AMD EPYC).", "Together these used 1.8 vCPU-hours."]}}